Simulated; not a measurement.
{"formula": "PtS", "space_group": "P4_2/m", "property": "large polarons", "method": {"name": "r²SCAN, by Fröhlich's model and Feynman's solution of it, from the band masses, the Born charges and the vibrations at Γ", "program": "dft", "known_error": "In our tests on six simple semiconductors and halides, the electrons' coupling lay within 20% of the value that follows from measurements in five (listed by Devreese, arXiv:cond-mat/0004497) and was half of it in CuCl (whose measured phonon we took from memory), and holes, edges of d or f bands and compounds of Pb, Bi or Po weren't tested."}, "notes": ["Spin–orbit coupling is left out. Where the edge is made of the p, d or f levels of Pt, it can change a mass severalfold, and the other values change with the mass.", "Masses are in electron masses, at the polar phonons' energy from each band edge, and α is the Fröhlich coupling. The model leaves out short-range forces, which can trap a carrier whatever its α.", "The remaining notes are on the crystal's structure and ground state.", "A real form can lie above another if it is made at high pressure or temperature. DFT can also misrank two forms, as r²SCAN puts rutile above anatase, and hcp Co above bcc."], "caution": "Some of these results are doubtful; see the notes after them.", "values": {"electron_frohlich_coupling": 0.076, "electron_polaron_binding_meV": 1.5, "electron_polaron_mass_m_e": 0.72, "hole_frohlich_coupling": null, "hole_polaron_binding_meV": null, "hole_polaron_mass_m_e": null, "mean_longitudinal_polar_phonon_meV": 20}, "structure": {"cell": {"a": 6.449, "c": 6.618}, "sites": [["Pt", "2c", 0, 0.5, 0], ["Pt", "2e", 0, 0, 0.25], ["Pt", "4j", 0.4709, 0.2557, 0], ["S", "8k", 0.1936, 0.3073, 0.227]], "relaxed_in": "r²SCAN", "starting_structure": "a calculated one from the Materials Project"}, "ground_state": {"method": "r²SCAN", "program": "dft", "energy_above_hull_meV_per_atom": 36, "magnetic_order": "none"}, "notes_on_the_results": {"notes": ["ε∞ is 15.78 and ε₀ is 16.6, and 1/ε∞ − 1/ε₀, as a mean over directions, is 0.00329. The longitudinal polar modes that screen most lie between 14 and 48 meV. One mean stands for them only roughly.", "Electrons, at Γ: the conductivity mass is 0.71, and α uses ⟨√m⟩² = 0.73. Summed over the polar modes, α is 0.08, and with a mean phonon of 20 meV the length √(ħ/2mω) is 16.1 Å. The polaron is bound by 1.5 meV, and its mass is 0.72.", "Holes, at Z: the conductivity mass is 0.82, and α uses ⟨√m⟩² = 0.96, over 2 bands. Summed over the polar modes, α is 0.09, and with a mean phonon of 20 meV the length √(ħ/2mω) is 14.1 Å. The polaron is bound by 1.7 meV, and its mass is 0.83. With the band's anisotropy, the coupling is taken to add to the polaron's mass as α = 0.10 would in a round band. By direction and band, the masses run from about 0.32 to 4.5 or more, so one mass stands for them only roughly. None of these numbers for the holes counts as a value, since in r²SCAN another valley, or a flat stretch of the band, lies within 0.05 eV of their edge, and the model leaves that out.", "With so narrow a calculated gap, ε∞ and a light band's mass can be far off, and the polarons' values with them.", "The remaining notes are on the crystal's structure and ground state.", "The crystal lies 36 meV per atom above another structure of this formula, a measured one (COD 1011334) in space group P4_2/mmc.", "In r²SCAN, a gap as narrow as this crystal's is often half the real one, or less."]}, "run_times": {"this_property": ["r²SCAN DFPT Γ-point phonons, permittivity and Born charges with their ground state (16 atoms, 128 k-points, 360-point k-mesh for the field's response in a reduced basis): 8.9 min on 16 vCPUs (AMD EPYC).", "r²SCAN single point with band energies, 2 runs (16 atoms, 96 k-points, bands at 49 k-points): 5 to 6 s each on 16 vCPUs (AMD EPYC).", "r²SCAN single point with band energies, 3 runs (16 atoms, 96 k-points): from 20 s (bands at 26 k-points) to 24 s (bands at 28 k-points) on 4 vCPUs (AMD EPYC), summing to 66 s.", "Together these used 2.5 vCPU-hours."]}}